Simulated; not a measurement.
{"formula": "Sr5Cu2O8", "space_group": "I4/mmm", "property": "large polarons", "method": {"name": "r²SCAN, by Fröhlich's model and Feynman's solution of it, from the band masses, the Born charges and the vibrations at Γ", "program": "dft", "known_error": "In our tests on six simple semiconductors and halides, the electrons' coupling lay within 20% of the value that follows from measurements in five (listed by Devreese, arXiv:cond-mat/0004497) and was half of it in CuCl (whose measured phonon we took from memory), and holes, edges of d or f bands and compounds of Pb, Bi or Po weren't tested."}, "notes": ["Masses are in electron masses, at the polar phonons' energy from each band edge, and α is the Fröhlich coupling. The model leaves out short-range forces, which can trap a carrier whatever its α.", "Here k is in the reciprocal vectors of the cell that is given.", "The remaining notes are on the crystal's structure and ground state.", "In our tests on oxides and fluorides of Cu or Ag that is beyond divalent, the gap in r²SCAN was typically 45 to 65% narrower than HSE06's, which may itself be too wide."], "caution": "Some of these results are doubtful; see the notes after them.", "structure": {"cell": {"a": 8.067, "c": 6.519}, "sites": [["Sr", "2a", 0, 0, 0], ["Sr", "8h", 0.2761, 0.2761, 0], ["Cu", "4d", 0, 0.5, 0.25], ["O", "16n", 0, 0.2689, 0.2344]], "relaxed_in": "r²SCAN", "starting_structure": "a calculated one, made by putting other elements into a structure from the Materials Project or the Crystallography Open Database and relaxing it with the learned potential PET-OMat"}, "values": {"electron_frohlich_coupling": 2.51, "electron_polaron_binding_meV": 118, "electron_polaron_mass_m_e": 1.3, "hole_frohlich_coupling": 3.41, "hole_polaron_binding_meV": 163, "hole_polaron_mass_m_e": 3.6, "mean_longitudinal_polar_phonon_meV": 45}, "ground_state": {"method": "r²SCAN", "program": "dft", "energy_above_hull_meV_per_atom": 36, "magnetic_order": "none"}, "notes_on_the_results": {"notes": ["ε∞ is 4.58 and ε₀ is 13.9, and 1/ε∞ − 1/ε₀, as a mean over directions, is 0.149. The longitudinal polar modes that screen most lie between 28 and 75 meV.", "Electrons, at the zone-boundary point k = (1, 0, 0): the conductivity mass is 0.73, and α uses ⟨√m⟩² = 0.85. Summed over the polar modes, α is 2.51, and with a mean phonon of 45 meV the length √(ħ/2mω) is 9.9 Å. The polaron is bound by 118 meV, and its mass is 1.3. With the band's anisotropy, the coupling is taken to add to the polaron's mass as α = 2.88 would in a round band. By direction and band, the masses run from about 0.52 to 3.3 or more, so one mass stands for them only roughly.", "Holes, at the zone-boundary point k = (1, 0, 0): the conductivity mass is 1.3, and α uses ⟨√m⟩² = 1.5. Summed over the polar modes, α is 3.41, and with a mean phonon of 45 meV the length √(ħ/2mω) is 7.4 Å. The polaron is bound by 163 meV, and its mass is 3.6. With the band's anisotropy, the coupling is taken to add to the polaron's mass as α = 4.24 would in a round band. By direction and band, the masses run from about 0.85 to 7.5 or more, so one mass stands for them only roughly.", "With so narrow a calculated gap, ε∞ and a light band's mass can be far off, and the polarons' values with them."]}, "run_times": {"this_property": ["r²SCAN DFPT Γ-point phonons, permittivity and Born charges with their ground state (15 atoms, 96 k-points, further k-points of its own for the field's response): 70 s on 16 vCPUs (AMD EPYC).", "r²SCAN single point with band energies, 2 runs (15 atoms, 96 k-points): 10 s (bands at 1 k-point) and 14 s (bands at 49 k-points) on 4 vCPUs (AMD EPYC).", "Together these used 20 vCPU-minutes."]}}